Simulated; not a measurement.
{"material": "amorphous Hf₅₆La₄₄ oxide", "family": "amorphous high-κ oxides", "design": {"base": "Hf", "second": "La", "second_percent": 44, "third": null, "third_percent": 0, "fourth": null, "fourth_percent": 0, "nitrogen": 0}, "nominal_atomic_percent": {"Hf": 20.14, "La": 15.83, "O": 64.03}, "method": "One cell of this glass, which learned potentials quenched from the melt and DFT then relaxed. One cell's values scatter about the glass's. Springs kept the hot anions from pairing. So fast a quench leaves more disorder than a real glass has, and the composition may really crystallise or unmix. VASP then calculated the cells in r²SCAN+rVV10 at one k-point, without spin. A cell counts as relaxed if no force is over 0.15 eV/Å. A learned potential proposes how the ions follow a strain or a field, and directions in which it slides are pinned. That can leave one cell's modulus a fifth too high. The moduli are Voigt's averages, an upper bound. Neighbours are counted within 1.32 times the cation's usual distance to its three nearest anions, and their means are over the cations. The mean bond length averages each kind of bond's median. The formation energy is from the elements' crystals and molecules, whose runs had their own cutoff and k-meshes, with no correction. The electrons' responses are plain r²SCAN's. The spectrum is of independent electrons on a finer mesh, with the empty bands raised by HSE06's shift. Tauc's line is fitted where α is 30,000 to 200,000 per cm, and no gap is given where it ends well below the cells' lowest transitions. The index is at 633 nm, from ε∞ in a finite field, with that spectrum's dispersion.", "check_against_measurements": {"summary": "Against measurements on dense films and bulk glasses of oxides and oxynitrides, this method's mean error, and its root-mean-square error in a change, were: density 1% low and 5% (45 cases); Young's modulus 18% low and 21% (29 cases); index 1% high and 3% (34 cases); dielectric constant κ 3% low and 37% (76 cases); Tauc gap 13% low and 23% (31 cases, and 1 with no value). Over amorphous materials of all sorts, they were 1% high and 2% for 50 bond lengths, and 1% high and 13% for 53 coordination numbers. No formation energy or thermal conductivity was compared.", "properties": {"density": {"bar": "met", "least_change_taken_as_resolved": "12%"}, "Young's modulus": {"bar": "missed, with an error in a change of 21% (23% among films), against a bar of 11% and 64% for predicting no change", "least_change_taken_as_resolved": "26%"}, "refractive index": {"bar": "missed, with an error in a change of 4.1% among films, against a bar of 3.5% and 19% for predicting no change", "least_change_taken_as_resolved": "7%"}, "dielectric constant κ": {"bar": "missed, with an error in a change of 37% (45% among films), against a bar of 15% and 90% for predicting no change", "least_change_taken_as_resolved": "57%"}, "Tauc gap": {"bar": "missed, with an error in a change of 23%, against a bar of 9% and 39% for predicting no change", "least_change_taken_as_resolved": "26%"}, "mean bond length": {"bar": "missed, with an error in a change of 2.7% among films, against a bar of 2% and 22% for predicting no change", "least_change_taken_as_resolved": "4%"}, "mean coordination number": {"bar": "missed, with an error in a change of 13% (15% among films), against a bar of 10% and 69% for predicting no change", "least_change_taken_as_resolved": "17%"}}}, "known_limit": "In the comparison with measurements, five of nine films with much La or Zr had a calculated κ of 1.6 to 1.8 times the measured one, though two of LaLuO₃ had a third too little. So a rise in κ that comes from adding either may not be real.", "atoms_in_the_cell": {"Hf": 21, "La": 16, "O": 66}, "density_g_per_cm3": 8.047, "youngs_modulus_gpa": 102.506, "mean_coordination": 6.784, "mean_bond_length_angstrom": 2.302, "formation_energy_ev_per_atom": -3.75, "static_dielectric_constant": 24.614, "refractive_index": 2.081, "tauc_gap_ev": 5.072, "bulk_modulus_gpa": 84.012, "shear_modulus_gpa": 39.527, "electronic_dielectric_constant": 4.205, "hse06_gap_between_levels_at_gamma_ev": 4.934, "failures": [], "structure_from_the_learned_potential": {"cubic_cell_side_angstrom": 11.339, "positions_angstrom": {"Hf": [[7.362, 2.206, 4.46], [3.06, 0.341, 0.44], [7.638, 8.365, 0.685], [7.283, 7.249, 8.26], [6.373, 10.704, 2.549], [3.681, 2.056, 9.057], [11.3, 3.769, 8.125], [1.684, 8.757, 5.192], [5.811, 10.201, 8.965], [4.072, 7.8, 7.339], [6.21, 1.573, 0.214], [1.476, 0.126, 3.362], [2.474, 5.662, 1.367], [10.435, 11.272, 5.302], [1.097, 2.815, 0.604], [1.73, 8.767, 1.272], [9.374, 2.941, 10.664], [2.02, 9.302, 9.174], [2.735, 5.291, 9.315], [0.353, 0.81, 9.352], [9.566, 9.758, 9.145]], "La": [[7.826, 5.131, 2.253], [6.349, 4.862, 10.422], [11.054, 6.929, 7.017], [5.121, 7.394, 3.482], [7.826, 9.375, 5.877], [8.125, 5.205, 5.642], [10.324, 7.814, 3.277], [9.712, 11.327, 1.17], [11.122, 3.899, 3.947], [4.903, 4.062, 6.569], [10.543, 6.722, 10.884], [4.69, 7.924, 11.142], [1.985, 1.823, 6.244], [4.052, 2.958, 3.148], [8.324, 1.453, 7.78], [4.685, 11.031, 5.71]], "O": [[3.245, 7.623, 1.628], [0.899, 8.519, 10.788], [3.102, 3.516, 5.157], [0.696, 7.092, 4.93], [8.656, 7.174, 6.702], [8.799, 4.65, 0.027], [9.394, 3.63, 8.737], [1.158, 10.714, 5.457], [3.105, 0.761, 4.408], [3.95, 9.838, 8.016], [0.292, 1.666, 4.622], [2.626, 10.477, 1.976], [8.555, 0.644, 5.103], [10.763, 4.533, 6.341], [0.067, 2.782, 10.058], [11.185, 1.756, 7.538], [6.759, 5.351, 7.982], [1.402, 4.098, 2.208], [1.112, 9.165, 3.232], [6.086, 9.738, 4.316], [7.491, 2.317, 10.146], [6.391, 6.617, 1.076], [9.093, 7.11, 1.396], [9.329, 9.334, 11.118], [7.104, 6.542, 4.023], [0.632, 5.609, 8.779], [0.739, 6.936, 1.583], [3.143, 9.841, 10.861], [3.892, 5.273, 2.694], [10.076, 7.867, 8.904], [0.22, 10.197, 8.864], [2.278, 0.54, 8.792], [6.028, 3.792, 4.282], [2.927, 7.463, 9.288], [6.441, 11.227, 7.316], [6.519, 9.8, 10.8], [3.642, 8.511, 5.31], [5.948, 7.78, 6.54], [5.717, 8.976, 1.778], [4.277, 1.81, 7.138], [4.488, 3.924, 9.137], [7.54, 0.875, 1.504], [5.048, 0.734, 9.916], [9.648, 0.579, 9.902], [7.664, 7.066, 10.217], [2.092, 3.407, 8.294], [3.576, 5.859, 7.404], [7.338, 2.904, 6.335], [5.878, 0.975, 3.881], [9.54, 10.816, 7.221], [10.776, 11.142, 3.173], [8.174, 9.718, 2.23], [3.87, 5.687, 11.045], [1.713, 8.445, 7.233], [2.064, 1.589, 2.019], [0.926, 0.496, 11.309], [5.465, 8.059, 8.933], [5.919, 3.346, 0.928], [2.974, 2.266, 11.023], [4.885, 0.492, 1.364], [10.061, 9.291, 5.103], [7.693, 9.339, 8.399], [10.441, 2.456, 1.06], [1.546, 4.716, 11.08], [9.704, 5.718, 3.867], [8.778, 3.293, 3.654]]}}, "structure_relaxed_by_dft": {"cubic_cell_side_angstrom": 11.319, "positions_angstrom": {"Hf": [[7.365, 2.203, 4.46], [3.069, 0.351, 0.404], [7.636, 8.349, 0.716], [7.273, 7.253, 8.268], [6.377, 10.686, 2.547], [3.649, 2.067, 9.038], [11.271, 3.758, 8.098], [1.685, 8.745, 5.176], [5.781, 10.203, 8.957], [4.063, 7.791, 7.312], [6.209, 1.523, 0.206], [1.487, 0.144, 3.345], [2.474, 5.665, 1.358], [10.453, 11.261, 5.333], [1.075, 2.815, 0.59], [1.75, 8.768, 1.245], [9.336, 2.901, 10.616], [2.03, 9.308, 9.13], [2.72, 5.299, 9.275], [0.327, 0.789, 9.328], [9.518, 9.724, 9.162]], "La": [[7.849, 5.106, 2.256], [6.33, 4.828, 10.414], [11.024, 6.948, 6.999], [5.147, 7.352, 3.448], [7.833, 9.348, 5.867], [8.149, 5.19, 5.649], [10.318, 7.826, 3.251], [9.725, 11.302, 1.188], [11.16, 3.933, 3.96], [4.906, 4.054, 6.556], [10.597, 6.66, 10.874], [4.712, 7.888, 11.108], [1.995, 1.827, 6.218], [4.068, 2.936, 3.118], [8.305, 1.437, 7.746], [4.676, 10.993, 5.691]], "O": [[3.258, 7.615, 1.603], [0.922, 8.468, 10.743], [3.091, 3.52, 5.143], [0.717, 7.063, 4.924], [8.639, 7.169, 6.69], [8.748, 4.618, 11.309], [9.365, 3.597, 8.7], [1.186, 10.714, 5.471], [3.121, 0.764, 4.371], [3.919, 9.836, 7.979], [0.301, 1.676, 4.585], [2.609, 10.48, 1.937], [8.556, 0.653, 5.138], [10.717, 4.549, 6.331], [0.058, 2.767, 10.016], [11.155, 1.732, 7.489], [6.745, 5.355, 8.004], [1.414, 4.089, 2.192], [1.149, 9.155, 3.224], [6.086, 9.716, 4.304], [7.438, 2.291, 10.088], [6.357, 6.601, 1.182], [9.088, 7.079, 1.369], [9.328, 9.318, 11.137], [7.132, 6.531, 4.034], [0.619, 5.604, 8.738], [0.741, 6.942, 1.586], [3.142, 9.805, 10.842], [3.88, 5.274, 2.689], [9.914, 7.788, 8.922], [0.193, 10.14, 8.882], [2.256, 0.515, 8.805], [6.036, 3.791, 4.255], [2.94, 7.452, 9.251], [6.405, 11.224, 7.314], [6.545, 9.873, 10.786], [3.645, 8.501, 5.29], [5.95, 7.76, 6.539], [5.714, 8.984, 1.744], [4.264, 1.813, 7.127], [4.465, 3.915, 9.113], [7.555, 0.855, 1.498], [4.949, 0.719, 9.949], [9.605, 0.58, 9.893], [7.466, 7.092, 10.263], [2.067, 3.392, 8.277], [3.573, 5.843, 7.384], [7.316, 2.913, 6.33], [5.889, 0.974, 3.873], [9.537, 10.767, 7.232], [10.767, 11.09, 3.196], [8.187, 9.68, 2.275], [3.847, 5.668, 11.01], [1.705, 8.429, 7.215], [2.059, 1.595, 1.993], [0.896, 0.497, 11.291], [5.444, 8.1, 8.896], [5.912, 3.293, 0.936], [2.916, 2.288, 10.984], [4.865, 0.51, 1.388], [10.097, 9.264, 5.135], [7.663, 9.341, 8.387], [10.401, 2.451, 1.04], [1.479, 4.757, 11.047], [9.724, 5.72, 3.83], [8.803, 3.292, 3.69]]}}, "run_times": ["melt and quench on the learned potential PET-MAD-S 1.6 (with VASP's single points, to correct its pressure), 6 runs (100 to 103 atoms): 4,343 to 6,221 s each on 4 vCPUs (AMD EPYC, Intel Xeon).", "r²SCAN+rVV10 relaxation in VASP, 6 runs (100 to 103 atoms): 764 to 2,795 s each on 16 vCPUs (AMD EPYC, Intel Xeon).", "r²SCAN response to a field in VASP, 4 runs (100 to 103 atoms): 1,540 to 2,654 s each on 16 vCPUs (AMD EPYC, Intel Xeon).", "r²SCAN+rVV10 force constants in VASP, 4 runs (100 to 103 atoms): 1,345 to 2,036 s each on 16 vCPUs (AMD EPYC, Intel Xeon).", "r²SCAN+rVV10 elastic constants in VASP, 6 runs (100 to 103 atoms): 1,595 to 5,427 s each on 16 vCPUs (AMD EPYC, Intel Xeon).", "HSE06 levels in VASP, 4 runs (100 to 103 atoms): 371 to 527 s each on 16 vCPUs (AMD EPYC).", "r²SCAN optical spectrum in VASP, 4 runs (100 to 103 atoms): 1,037 to 1,358 s each on 16 vCPUs (AMD EPYC, Intel Xeon)."]}